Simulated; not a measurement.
{"formula": "NbNi4Pd", "space_group": "F-43m", "property": "Bader charges", "method": {"name": "r²SCAN, with Bader's analysis of the density", "program": "our DFT code", "known_error": "In our tests on over 100 crystals, our DFT code's and VASP's mean charges of an element differed by 0.01 e in the median, and by about 0.3 e at most, in perchlorates, where our DFT code's match a calculation with all the electrons."}, "notes": ["A Bader charge is not an oxidation state: in a salt it's usually smaller, and in an alloy it also counts how the atoms share the space.", "Our own script averages the atoms' charges, and gives any maximum of the density on a bond between two like atoms of a non-metal or metalloid to those atoms.", "Electrons between the atoms, as in an electride, count as an atom's unless the density has a maximum there."], "caution": "The crystal's structure or ground state is in some doubt; see the notes after the results.", "structure": {"cell": {"a": 6.629}, "sites": [["Nb", "4a", 0, 0, 0], ["Ni", "16e", 0.6247, 0.6247, 0.6247], ["Pd", "4c", 0.25, 0.25, 0.25]], "relaxed_in": "r²SCAN", "starting_structure": "a calculated one from the Alexandria database"}, "values": {"mean_charges_e": {"Nb": 1.45, "Ni": -0.24, "Pd": -0.5}, "mean_basin_volumes_Å3": {"Nb": 12.8, "Ni": 11.0, "Pd": 15.9}}, "ground_state": {"method": "r²SCAN", "program": "our DFT code", "energy_above_hull_meV_per_atom": 0, "magnetic_order": "ferromagnetic", "kind_of_order_is_decided_in_this_method": false}, "notes_on_the_results": {"notes": ["The remaining notes are on the crystal's structure and ground state.", "The magnetic order is undecided, since the lowest states are too close to rank with confidence. DFT often gives a metal weak moments that the real one lacks, so this one's may not be real."]}, "run_times": {"this_property": ["Our DFT code, r²SCAN single point with Bader charges (6 atoms, 11×11×11 k-mesh, spin-polarised): 51 s on 4 vCPUs (AMD EPYC)."]}}